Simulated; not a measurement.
{"formula": "Eu5(BO3)3F", "space_group": "Pnma", "property": "electric field gradients and quadrupole couplings", "method": {"name": "r²SCAN", "program": "dft", "known_error": "In our tests on 74 crystals, none a known magnet or with a U, 83 quadrupole couplings lay typically 10% from the measured ones, but small ones can be far off, and in four salts with nearly degenerate d orbitals Fe's Mössbauer splittings were mostly 1.6 to 3 times too large."}, "notes": ["The gradients are for atoms at rest. Vzz is the tensor's principal value of largest size. A coupling is the size of eQVzz/h, for the isotope's tabulated quadrupole moment Q (Stone, IAEA, INDC(NDS)-0833, 2021). A site's number counts its element's sites in the structure's order.", "Spin–orbit coupling is left out, which can move the gradients at and beside Eu. In our tests it moved some heavy elements' by next to nothing, and Bi's in Bi₂Se₃ by over half.", "We haven't compared a gradient at Eu with measurement, so the known error doesn't cover it.", "The gradients are those of the magnetic state, whose order, uneven filling of the orbitals or slight distortion can give a site a gradient or an asymmetry that the structure's symmetry forbids. Where it makes a site's atoms differ, the largest is given. An NQR line leaves out the hyperfine field of that order, which would split it.", "The remaining notes are on the crystal's structure and ground state.", "r²SCAN can make the volume of a compound of divalent Eu 5% too small.", "r²SCAN puts europium's filled 4f states too high, so the real gap may be much wider than r²SCAN's.", "r²SCAN can choose the wrong magnetic order, or give one to a crystal that really has none."], "caution": "Some of these results are doubtful; see the notes after them.", "structure": {"cell": {"a": 7.169, "b": 14.008, "c": 9.789}, "sites": [["Eu", "4c", 0.2153, 0.25, 0.0203], ["Eu", "8d", 0.028, 0.6125, 0.2537], ["Eu", "8d", 0.2526, 0.12, 0.3734], ["B", "4c", 0.2198, 0.25, 0.6113], ["B", "8d", 0.1996, 0.0387, 0.0605], ["O", "4c", 0.0566, 0.25, 0.5381], ["O", "4c", 0.2176, 0.25, 0.7532], ["O", "4c", 0.3881, 0.25, 0.5445], ["O", "8d", 0.094, 0.0919, 0.1509], ["O", "8d", 0.22, 0.0456, 0.6034], ["O", "8d", 0.2208, 0.0677, 0.9261], ["F", "4c", 0.3783, 0.25, 0.2358]], "relaxed_in": "r²SCAN", "starting_structure": "a calculated one from the Materials Project"}, "values": {"sites": {"Eu1": {"Vzz_1e21_V_per_m2": -13.9, "asymmetry": 0.5, "isotope": "151Eu", "quadrupole_coupling_size_MHz": 304, "highest_NQR_line_MHz": 87.2}, "Eu2": {"Vzz_1e21_V_per_m2": -13.6, "asymmetry": 0.75, "isotope": "151Eu", "quadrupole_coupling_size_MHz": 296, "highest_NQR_line_MHz": 81.6}, "Eu3": {"Vzz_1e21_V_per_m2": -15.1, "asymmetry": 0.87, "isotope": "151Eu", "quadrupole_coupling_size_MHz": 330, "highest_NQR_line_MHz": 89.0}, "B1": {"Vzz_1e21_V_per_m2": 2.49, "asymmetry": 0.12, "Vzz_axis": "along b", "isotope": "11B", "quadrupole_coupling_size_MHz": 2.45, "highest_NQR_line_MHz": 1.23}, "B2": {"Vzz_1e21_V_per_m2": 2.61, "asymmetry": 0.02, "Vzz_axis": "at 89° to its shortest bond (to O)", "isotope": "11B", "quadrupole_coupling_size_MHz": 2.56, "highest_NQR_line_MHz": 1.28}, "O1": {"Vzz_1e21_V_per_m2": -5.48, "asymmetry": 0.36, "isotope": "17O", "quadrupole_coupling_size_MHz": 3.39, "highest_NQR_line_MHz": 0.993}, "O2": {"Vzz_1e21_V_per_m2": -5.71, "asymmetry": 0.62, "isotope": "17O", "quadrupole_coupling_size_MHz": 3.53, "highest_NQR_line_MHz": 0.995}, "O3": {"Vzz_1e21_V_per_m2": -5.51, "asymmetry": 0.43, "isotope": "17O", "quadrupole_coupling_size_MHz": 3.41, "highest_NQR_line_MHz": 0.99}, "O4": {"Vzz_1e21_V_per_m2": -5.25, "asymmetry": 0.71, "isotope": "17O", "quadrupole_coupling_size_MHz": 3.25, "highest_NQR_line_MHz": 0.903}, "O5": {"Vzz_1e21_V_per_m2": -5.99, "asymmetry": 0.57, "isotope": "17O", "quadrupole_coupling_size_MHz": 3.71, "highest_NQR_line_MHz": 1.05}, "O6": {"Vzz_1e21_V_per_m2": -5.41, "asymmetry": 0.7, "isotope": "17O", "quadrupole_coupling_size_MHz": 3.35, "highest_NQR_line_MHz": 0.931}, "F": {"Vzz_1e21_V_per_m2": -0.61, "asymmetry": 0.54}}}, "ground_state": {"method": "r²SCAN", "program": "dft", "energy_above_hull_meV_per_atom": 16, "magnetic_order": "ferromagnetic"}, "notes_on_the_results": {"notes": ["By Löwdin's projections, B1's p orbital along the axis of Vzz holds 0.58 electrons, and the two across it 0.66 each on average; B2's p orbital along the axis of Vzz holds 0.56 electrons, and the two across it 0.65 each on average. These counts move charge from anions to cations, so they compare only between sites with like neighbours, and to about 0.03 electron. In our tests an imbalance of under 0.2 electron followed the gradient poorly.", "Where the asymmetry is near 1, Vzz's sign and axis say little.", "The remaining notes are on the crystal's structure and ground state.", "Going by its formulas, the lowest mixture of competing phases holds more trivalent Eu than the crystal does. r²SCAN binds that ion too weakly, and so puts the crystal too low against that mixture."]}, "run_times": {"this_property": ["r²SCAN single point with electric field gradients (72 atoms, 54 k-points, spin-polarised): 6.1 min on 16 vCPUs (Intel Xeon).", "r²SCAN single point (72 atoms, 54 k-points, spin-polarised): 5.6 min on 16 vCPUs (AMD EPYC).", "Together these used 3.1 vCPU-hours."]}}